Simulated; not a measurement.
{"formula": "Ag3TaSe4", "space_group": "P-43m", "property": "lattice thermal conductivity", "of": {"temperature_K": 600}, "method": {"name": "the phonons' Boltzmann equation with three-phonon, four-phonon and isotope scattering, and wave-like tunnelling between branches, on forces from r²SCAN+rVV10", "program": "The DFT code, phono3py 4.13 and FourPhonon 1.3, with our own scripts for the force constants", "known_error": "In our tests near 300 K, some in PBEsol, crystals that were too anharmonic for this method or had imaginary modes came out at 0.3 to 4 times the measured value."}, "notes": ["The crystal is taken as perfectly ordered, and any mixing of its elements on one kind of site, as in a solid solution, would usually lower the conductivity, and greatly if their masses differ widely.", "Wavevectors q are in the reciprocal axes of the conventional cell.", "The values leave out spin–orbit coupling.", "The remaining notes are on the crystal's structure and ground state.", "r²SCAN+rVV10 puts Cu's and Ag's filled d levels too high, so such a compound's gap is typically 0.6 to 1.1 eV too narrow, and can close."], "caution": "Some of these results are doubtful; see the notes after them.", "values": {"conductivity_W_per_m_K": null}, "structure": {"cell": {"a": 6.152}, "sites": [["Ag", "3c", 0, 0.5, 0.5], ["Ta", "1b", 0.5, 0.5, 0.5], ["Se", "4e", 0.2679, 0.2679, 0.2679]], "relaxed_in": "r²SCAN+rVV10", "starting_structure": "a calculated one, made by putting other elements into a structure from the Materials Project or the Crystallography Open Database and relaxing it with the learned potential PET-OMat"}, "ground_state": {"method": "r²SCAN+rVV10", "program": "dft", "energy_above_hull_meV_per_atom": 11, "magnetic_order": "none"}, "notes_on_the_results": {"notes": ["The conductivity isn't settled, since at 600 K the calculated widths of its phonons are on average 8.4% of their frequencies, and we trust this perturbation theory only up to 8%. Without four-phonon scattering, whose calculated rates are unsure once they are so high, the mean width would be 2.6%. The fitted force constants give no imaginary phonon.", "The solution itself came to 0.69 W/(m K), as a mean over directions. That and the figures below may be far off, and count as no values. In our tests, crystals that were too anharmonic mostly came out at 0.4 to 0.9 times their measured conductivities, but CuI at 4 times. The force constants were fitted to the forces in 78 randomly displaced supercells, with Born charges found by perturbation theory with r²SCAN.", "The heat capacity is 1.41 MJ/(m³ K). In displacements as large as classical thermal motion's, the cubic forces are 28% of the harmonic ones. The strongest bonds set that figure, which says little of a loosely held atom. Over all the modes, most of which carry little heat, the phonons' widths are on average 8.4% of their frequencies, and would be 2.6% without four-phonon scattering. Four-phonon collisions make 52% of the scattering of those that carry the heat.", "Half of the heat is carried by phonons below 17 cm⁻¹, and nine tenths below 48, in a spectrum that reaches 255 and whose widest gap runs from 186 to 231. Half is carried by free paths of over 19 nm, in modes that hold 0.63% of the heat capacity. Half is carried by phonons that are faster than 1.3 km/s, and half by those that live longer than 17 ps. These medians follow whichever modes still carry the heat, so more scattering can raise them.", "By frequency, in steps of 10 cm⁻¹ from zero, the shares of the heat are 18, 44, 12, 6, 12 and 3%, with 5% above 60. By branch, counted from the lowest at each wavevector, the first 6 carry 28, 28, 20, 5, 7 and 7%, and the other 18 together 5%.", "These are the 8 modes with the largest shares of the heat on this mesh of 1,331 wavevectors, each with its number of equivalent wavevectors, its frequency, speed and lifetime, and their joint share: branch 3 at q = (1/11, 0, 0), ×6, 14 cm⁻¹, 2.8 km/s, 34 ps, 6.5%; branch 1 at q = (1/11, 1/11, 0), ×12, 7 cm⁻¹, 0.99 km/s, 140 ps, 5.9%; branch 3 at q = (1/11, 1/11, 0), ×12, 17 cm⁻¹, 2.3 km/s, 26 ps, 5.9%; branch 1 at q = (1/11, 0, 0), ×6, 5 cm⁻¹, 0.94 km/s, 250 ps, 5.5%; branch 2 at q = (1/11, 0, 0), ×6, 5 cm⁻¹, 0.94 km/s, 250 ps, 5.5%; branch 2 at q = (2/11, 1/11, 0), ×24, 15 cm⁻¹, 1.9 km/s, 17 ps, 4.3%; branch 2 at q = (1/11, 1/11, 0), ×12, 12 cm⁻¹, 1.7 km/s, 26 ps, 3.3%; branch 2 at q = (2/11, 1/11, 1/11), ×24, 17 cm⁻¹, 1.6 km/s, 17 ps, 2.6%. The modes nearest Γ also stand for the longer waves that the mesh misses, so their shares, and those of the lowest frequencies, depend on the mesh. The four-phonon rates are sampled at random, so the lifetime and share of a mode that is scattered mostly that way can be far off.", "It would be 154% higher without four-phonon scattering, the same with one isotope of each element, and 1% lower by relaxation times, which treat every collision as resisting the flow. The rise without four-phonon scattering is more than those collisions' share suggests, partly since it rests on modes with little other scattering, which are sampled coarsely. Tunnelling between modes gives 15% of it, or 0.10 W/(m K), which is left out of the shares of the heat above. Our own correction for the longest sound waves, which phono3py's mesh samples poorly, gives 12% of the conductivity. In grains of 100 nm, whose walls scatter every phonon, it is 0.53 W/(m K), or 77% as much. That includes 0.10 W/(m K) of tunnelling, which was calculated again with the walls' scattering added to the modes' widths. Of the heat in those grains, tunnelling aside, half is carried below 20 cm⁻¹ and nine tenths below 50, and the lowest three branches carry 68%. Tunnelling isn't calculated again for the mean values without four-phonon scattering and with one isotope of each element, but is held at 0.10 W/(m K).", "By the fitted force constants, the lowest optical mode at Γ is 33 cm⁻¹, with 73% of its kinetic energy on Ag and 27% on Se; and the lowest mode of the waves that double the cell, at M, is 14 cm⁻¹, with 67% of its kinetic energy on Ag and 33% on Se. Under 40 cm⁻¹ the fit can be off by tens of cm⁻¹, and can hide a weak instability. A mode can be low because its atoms are heavy, so these shares needn't show which atom is held most loosely.", "At 600 K its phonons are strongly damped. Heat then also shifts their frequencies, which is left out, and can change the value by a third or more.", "A separate calculation of its harmonic spectrum, by frozen waves, found no imaginary mode at its own wavevectors."]}, "run_times": {"this_property": ["Drawing of randomly displaced supercells: 1 s on 4 vCPUs (AMD EPYC).", "r²SCAN+rVV10 single point, 70 runs: from 9 s (24 atoms, 12 k-points) to 32 s (40 atoms, 18 k-points) on 16 vCPUs (AMD EPYC), summing to 17 min.", "r²SCAN+rVV10 single point, 12 runs (24 atoms): from 18 s (2×2×2 k-mesh) to 25 s (9 k-points) on 4 vCPUs (AMD EPYC), summing to 4.1 min.", "r²SCAN DFPT permittivity and Born charges with their ground state (8 atoms, 54 k-points, further k-points of its own for the field's response): 26 s on 4 vCPUs (AMD EPYC).", "phono3py and FourPhonon, phonon Boltzmann transport with three-phonon scattering and randomly sampled four-phonon processes, after a fit of force constants to given forces (8 atoms, 1,331 three-phonon q-points): 70 s on 16 vCPUs (AMD EPYC).", "Together these used 5.1 vCPU-hours."]}}